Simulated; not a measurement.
{"formula": "Sr2Ag4Zn3In", "space_group": "P-4m2", "property": "relaxed structure and formation energy", "method": {"name": "r²SCAN", "program": "dft", "known_error": "On alloys and other crystals with few anions or none in our tests, it missed measured formation enthalpies by 0.05 eV per atom and volumes by 1.5% on average. Its competing phases and elements may have used any of our builds. Put on one zero, their energies agreed within 0.13 meV per atom in nine of ten, but about one magnetic run in fifty ended in another state."}, "notes": ["A learned potential took the relaxation's first steps, and DFT finished it. No distortion of lower symmetry was looked for, except any that an order of spins or orbitals brings, so the crystal may be unstable against one.", "The hull is built from a list of measured and predicted phases of these elements, in the same method. Most of those were relaxed by a learned potential and then loosely by DFT, which in a few left the potential's cell as it was.", "In our tests the cohesive energies of 22 transition metals missed by 0.4 eV per atom on average, and a compound carries its elements' errors in proportion.", "The states at the Fermi level are averaged over about 0.1 eV.", "A label such as Ag1 counts that element's sites, in the structure's order.", "The formation energy is relative to fcc Sr (ferromagnetic in r²SCAN, unlike the real metal; the moments lower that metal by about 8 meV per Sr atom), fcc Ag, hcp Zn and tetragonal In.", "Our list of phases has no other structure of this formula, so none was compared."], "values": {"formation_energy_eV_per_atom": -0.233, "energy_above_hull_meV_per_atom": 56, "cohesive_energy_eV_per_atom": 2.42, "band_gap_eV": 0.0, "states_at_fermi_level_per_eV_per_atom": 0.48, "unenhanced_sommerfeld_coefficient_mJ_per_K2_per_mol_of_atoms": 1.13, "density_g_per_cm3": 6.77, "volume_Å3_per_atom": 22.52, "magnetic_order": "none", "dimensions_of_bonding": 3, "is_polar": false, "nearest_neighbours_Å": {"Ag–Zn": 2.6, "Ag–In": 2.78, "Sr–Ag": 3.4}, "neighbours": {"Sr": "8 Ag (4 at 3.40 and 4 at 3.53 Å), 6 Zn (4 at 3.43 and 2 at 3.68 Å) and 2 In at 3.68 Å", "Ag1 and Ag2": "4 Zn at 2.63 Å, 4 Ag at 3.16 Å and 4 Sr at 3.53 Å [distorted cuboctahedron]", "Ag3": "3 Zn (1 at 2.60 and 2 at 2.78 Å), 2 In at 2.78 Å and 4 Sr at 3.40 Å", "Zn1": "4 Ag at 2.78 Å, 4 In at 3.16 Å and 4 Sr at 3.68 Å [distorted cuboctahedron]", "Zn2": "5 Ag (1 at 2.60 and 4 at 2.63 Å) and 4 Sr at 3.43 Å", "In": "4 Ag at 2.78 Å, 4 Zn at 3.16 Å and 4 Sr at 3.68 Å [distorted cuboctahedron]"}, "lowest_mixture_of_other_formulas": [{"formula": "Sr2Ag6Zn3", "space_group": "R-3c", "share_of_atoms": 0.655, "formation_energy_eV_per_atom": -0.226, "structure_is_by_analogy": true}, {"formula": "Sr4Zn51", "space_group": "R-3", "share_of_atoms": 0.131, "formation_energy_eV_per_atom": -0.219, "structure_is_from": "the Materials Project"}, {"formula": "SrAgIn", "space_group": "Imm2", "share_of_atoms": 0.129, "formation_energy_eV_per_atom": -0.459, "structure_is_from": "OQMD"}, {"formula": "SrIn2", "space_group": "P6_3/mmc", "share_of_atoms": 0.086, "formation_energy_eV_per_atom": -0.621, "structure_is_from": "the Materials Project"}], "energy_above_that_mixture_meV_per_atom": 56}, "structure": {"cell": {"a": 4.465, "c": 11.299}, "sites": [["Sr", "2g", 0, 0.5, 0.2415], ["Ag", "1a", 0, 0, 0], ["Ag", "1b", 0.5, 0.5, 0], ["Ag", "2g", 0, 0.5, 0.6471], ["Zn", "1c", 0.5, 0.5, 0.5], ["Zn", "2g", 0, 0.5, 0.877], ["In", "1d", 0, 0, 0.5]], "relaxed_in": "r²SCAN", "before_relaxation": {"source": "a calculated one from the Alexandria database", "space_group": "P-4m2", "cell": {"a": 4.645, "c": 10.849}, "sites": [["Sr", "2g", 0, 0.5, 0.2414], ["Ag", "1a", 0, 0, 0], ["Ag", "1b", 0.5, 0.5, 0], ["Ag", "2g", 0, 0.5, 0.6424], ["Zn", "1c", 0.5, 0.5, 0.5], ["Zn", "2g", 0, 0.5, 0.8813], ["In", "1d", 0, 0, 0.5]]}}, "notes_on_the_results": {"notes": ["No lower state came from starting with parallel spins."]}, "run_times": {"relaxation_and_ground_state": ["The learned potential PET-MAD, first guess at the structure, which DFT may not use (10 atoms): 11 s on 4 vCPUs (AMD EPYC).", "r²SCAN single point, 5 runs (10 atoms): from 14 s (144 k-points, light settings) to 30 s (384 k-points) on 4 vCPUs (AMD EPYC), summing to 1.9 min.", "r²SCAN relaxation (10 atoms, 192 k-points, 7 steps): 18 s on 16 vCPUs (AMD EPYC).", "r²SCAN single point with band energies (10 atoms, 196 k-points, bands at 121 k-points): 20 s on 16 vCPUs (AMD EPYC).", "Together these used 18 vCPU-minutes."]}}